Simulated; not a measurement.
{"formula": "Tl2PbHgI6", "space_group": "P1", "property": "Bader charges", "method": {"name": "r²SCAN+rVV10, with Bader's analysis of the density", "program": "our DFT code", "known_error": "In our tests on over 100 crystals, our DFT code's and VASP's mean charges of an element differed by 0.01 e in the median, and by about 0.3 e at most, in perchlorates, where our DFT code's match a calculation with all the electrons."}, "notes": ["Sites are numbered by element in the order of the structure's list, and are given only where an element's atoms differ by 0.05 e or more.", "A Bader charge is not an oxidation state: in a salt it's usually smaller, and in an alloy it also counts how the atoms share the space.", "Our own script averages the atoms' charges, and gives any maximum of the density on a bond between two like atoms of a non-metal or metalloid to those atoms.", "The values leave out spin–orbit coupling.", "The remaining notes are on the crystal's structure and ground state.", "Without spin–orbit coupling, the gap in r²SCAN+rVV10 of a compound of Pb, Bi or Po can be far wider than the real one, as it is in PbTe and Bi₂Te₃.", "With spin–orbit coupling a gap in r²SCAN+rVV10 is usually too narrow, so it needn't be nearer the real one than the gap without."], "values": {"mean_charges_e": {"Tl": 0.63, "Pb": 0.98, "Hg": 0.49, "I": -0.46}, "charges_of_unlike_sites_e": {"I1": -0.37, "I2": -0.53, "I3": -0.39, "I4": -0.45, "I5": -0.54, "I6": -0.45}, "mean_basin_volumes_Å3": {"Tl": 35.6, "Pb": 27.3, "Hg": 25.8, "I": 49.4}}, "structure": {"cell": {"a": 7.778, "b": 8.576, "c": 8.362, "alpha": 98.83, "beta": 112.57, "gamma": 115.29}, "sites": [["Tl", "1a", 0, 0, 0], ["Tl", "1a", 0.0497, 0.5006, 0.5332], ["Pb", "1a", 0.4368, 0.1665, 0.6404], ["Hg", "1a", 0.5033, 0.6838, 0.2023], ["I", "1a", 0.2505, 0.7953, 0.2951], ["I", "1a", 0.3501, 0.9442, 0.8774], ["I", "1a", 0.534, 0.5591, 0.8842], ["I", "1a", 0.5088, 0.4117, 0.3604], ["I", "1a", 0.9323, 0.3265, 0.8459], ["I", "1a", 0.9161, 0.0388, 0.3839]], "relaxed_in": "r²SCAN+rVV10", "starting_structure": "a calculated one from the Alexandria database"}, "ground_state": {"method": "r²SCAN+rVV10", "program": "our DFT code", "energy_above_hull_meV_per_atom": 73, "magnetic_order": "none"}, "notes_on_the_results": {"notes": ["The basins leave out 2% of the cell, where the density is under 0.001 electrons per bohr³."]}, "run_times": {"this_property": ["Our DFT code, r²SCAN+rVV10 single point with Bader charges (10 atoms, 120 k-points): 17 s on 16 vCPUs (AMD EPYC)."]}}